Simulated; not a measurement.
{"formula": "Ag2InAlTe4", "space_group": "I-4", "property": "point defect", "of": {"defect": "Mg on In's site"}, "method": {"name": "r²SCAN+rVV10 supercell at one k-point, searched from several starting structures in PBEsol, corrected for its size, and set against HSE06's band edges", "program": "VASP 6.6.1, with our DFT code for the band edges and the permittivity, and pydefect 0.10.1 for the correction", "known_error": "Twenty-four acceptors' levels were 0.26 eV from measured ones on average, and mostly too deep; formation energies were 0.5 eV off for Schottky and Frenkel pairs, nearly all in halides, and a like calculation of neutral oxygen vacancies was 0.8 eV off."}, "notes": ["Charges from +1 to −1 were calculated, in a supercell of 48 atoms whose images lie 11.9 Å apart. There, at one mean-value k-point, away from Γ, VASP relaxed six defect structures with PBEsol, and then, with r²SCAN+rVV10, the best at each charge that the defect held. A relaxation stops, often at its first step in the second functional, once it is predicted to gain under 4 meV more in the first or 8 meV in the second, and that gain is counted. One that runs out of steps may have up to 50 meV left. The size correction (after Kumagai and Oba) uses a static permittivity of 10.6 to 10.9 by axis.", "Only the nearest neighbours are listed, so longer bonds may be left out.", "The remaining notes are on the crystal's structure and ground state.", "r²SCAN+rVV10 puts Cu's and Ag's filled d levels too high, so such a compound's gap is typically 0.6 to 1.1 eV too narrow, and can close.", "With spin–orbit coupling a gap in r²SCAN+rVV10 is usually too narrow, so it needn't be nearer the real one than the gap without."], "structure": {"cell": {"a": 6.407, "c": 12.401}, "sites": [["Ag", "2a", 0, 0, 0], ["Ag", "2c", 0, 0.5, 0.25], ["In", "2b", 0, 0, 0.5], ["Al", "2d", 0, 0.5, 0.75], ["Te", "8g", 0.2374, 0.2584, 0.8693]], "relaxed_in": "r²SCAN+rVV10", "starting_structure": "a calculated one, made by putting other elements into a structure from the Materials Project or the Crystallography Open Database and relaxing it with the learned potential PET-OMat"}, "values": {"host_band_gap_eV": 1.52, "stable_charges": [0, -1], "transition_levels": [{"charges": "0/-1", "above_valence_band_eV": 0.05, "below_conduction_band_eV": 1.48, "kind": "shallow acceptor"}], "formation_energy_with_fermi_level_at_valence_band_top_eV": {"0": 0.83, "-1": 0.88}, "formation_energy_with_fermi_level_in_mid_gap_eV": 0.11, "growth_for_these_energies": {"favours_the_defect": "most", "chemical_potentials_from_elements_at_0_K_eV": {"Mg": -1.97, "In": -1.05}, "in_equilibrium_with": ["solid AgAlTe₂ from the Materials Project", "solid Ag₂Te from the Materials Project", "solid MgTe from the Materials Project", "solid MgTe₂ from the Materials Project"]}}, "ground_state": {"method": "r²SCAN+rVV10", "program": "our DFT code", "energy_above_hull_meV_per_atom": 0, "magnetic_order": "none"}, "notes_on_the_results": {"notes": ["Aligned by the mean electrostatic potential, HSE06's valence-band top lies 0.29 eV below r²SCAN+rVV10's, and its conduction-band bottom 0.15 eV above r²SCAN+rVV10's, whose gap is 1.08 eV with the supercell's settings. These values leave out spin–orbit coupling, which narrows the ground state's gap by 0.18 eV. Unless it is said below, a deep level stays put while those edges move, so its depth changes by that edge's shift.", "The level (0/−1) is shallow: no deeper state of its hole was found by a search that began in PBEsol, and a hydrogen-like model with a calculated band mass of 0.38 free-electron masses binds it by roughly 0.046 eV.", "At a charge of −1, it has 4 Te at 2.76 Å, where In had 4 Te at 2.80 Å.", "With the Fermi level less than 0.65 eV below the conduction-band bottom its energy is below zero, so it would form until it had pushed the Fermi level back."]}, "run_times": {"this_property": ["Our DFT code, r²SCAN single point, 2 runs (8 atoms): 15 s (36 k-points) and 30 s (144 k-points) on 4 vCPUs (Intel Xeon).", "Our DFT code, r²SCAN single point with band energies, 3 runs (8 atoms): from 8 s (36 k-points, bands at 3 k-points) to 37 s (36 k-points, bands at 49 k-points) on 4 vCPUs, summing to 64 s.", "Our DFT code, HSE06 single point with band energies (8 atoms, 75 k-points, bands at 3 k-points): 99 s on 16 vCPUs (AMD EPYC).", "Our DFT code, r²SCAN DFPT Γ-point phonons, permittivity and Born charges with their ground state (8 atoms, 5×5×5 k-mesh, 7×7×7 k-mesh for the density and further k-points of its own for the field's response): 2.3 min on 16 vCPUs (AMD EPYC).", "pydefect, finite-size charge corrections, 5 runs: 2 s each on 4 vCPUs (AMD EPYC), summing to 10 s.", "Its runs, timed or not, include those on the perfect crystal, and any on an element, but not those behind its hull of competing phases."]}}